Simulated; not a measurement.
{"formula": "LiMgN", "space_group": "Pnma", "property": "Bader charges", "method": {"name": "r²SCAN, with Bader's analysis of the density", "program": "our DFT code", "known_error": "In our tests on over 100 crystals, our DFT code's and VASP's mean charges of an element differed by 0.01 e in the median, and by about 0.3 e at most, in perchlorates, where our DFT code's match a calculation with all the electrons."}, "notes": ["A Bader charge is not an oxidation state: in a salt it's usually smaller, and in an alloy it also counts how the atoms share the space.", "Our own script averages the atoms' charges, and gives any maximum of the density on a bond between two like atoms of a non-metal or metalloid to those atoms.", "The remaining notes are on the crystal's structure and ground state.", "The gap in r²SCAN is typically 20 to 30% too narrow, by our tests."], "structure": {"cell": {"a": 7.13, "b": 3.482, "c": 4.983}, "sites": [["Li", "4c", 0.0968, 0.25, 0.0271], ["Mg", "4c", 0.1437, 0.25, 0.5198], ["N", "4c", 0.3796, 0.25, 0.7691]], "relaxed_in": "r²SCAN", "starting_structure": "a calculated one from the Materials Project"}, "values": {"mean_charges_e": {"Li": 0.85, "Mg": 1.65, "N": -2.5}, "mean_basin_volumes_Å3": {"Li": 3.0, "Mg": 5.3, "N": 22.6}}, "ground_state": {"method": "r²SCAN", "program": "our DFT code", "energy_above_hull_meV_per_atom": 0, "magnetic_order": "none"}, "run_times": {"this_property": ["Our DFT code, r²SCAN single point with Bader charges (12 atoms, 320 k-points): 11 s on 4 vCPUs (AMD EPYC)."]}}